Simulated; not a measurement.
{"formula": "GdTaO4", "space_group": "C2/c", "property": "vacancy", "of": {"defect": "Ta vacancy", "charge": 0}, "method": {"name": "r²SCAN supercell, relaxed in a fixed cell", "program": "dft", "known_error": "In 25 pure metals the vacancy's energy was 0.3 eV from the measured one on average and up to 1.1 eV off, and five vacancies other than O's in compounds with a gap were 0.2 to 1.1 eV too low; no alloy or metallic compound was checked, and of magnetic compounds only two oxides, whose O vacancies were 0.3 and 0.9 eV too high."}, "notes": ["It is in an antiferromagnetic supercell of 72 atoms that repeats every 10.2 Å.", "In the compound the chemical potential of Ta is at most its element's, and wherever it is lower, the vacancy costs less by as much.", "Only the neutral defect was calculated, though in a crystal with a gap a charged one may cost less.", "The values leave out spin–orbit coupling.", "The remaining notes are on the crystal's structure and ground state.", "In a wide-gap oxide of Ti, V, Nb, Ta, Mo or W, the gap in r²SCAN is typically 0 to 15% below the measured edge of absorption, by our tests.", "r²SCAN can choose the wrong magnetic order, or give one to a crystal that really has none."], "caution": "Some of these results are doubtful; see the notes after them.", "values": {"formation_energy_with_its_atom_put_in_its_element_eV": 14.4, "the_same_with_no_atom_moved_eV": 19.18, "element_as": "bcc Ta (space group Im-3m)", "change_of_net_moment_muB": 1.0}, "structure": {"cell": {"a": 7.053, "b": 11.089, "c": 5.087, "beta": 130.35}, "sites": [["Gd", "4e", 0, 0.1317, 0.25], ["Ta", "4e", 0, 0.6006, 0.25], ["O", "8f", 0.1547, 0.2916, 0.6608], ["O", "8f", 0.2394, 0.4685, 0.2074]], "relaxed_in": "r²SCAN", "starting_structure": "a calculated one from the Materials Project"}, "ground_state": {"method": "r²SCAN", "program": "dft", "energy_above_hull_meV_per_atom": 0, "magnetic_order": "antiferromagnetic"}, "notes_on_the_results": {"notes": ["Relaxing moves the nearest atoms: 4 O by between 1.27 Å inwards and 0.27 Å outwards. That counts only the distance from the site, and the whole move is up to 1.92 Å. The distances that shorten by 0.4 Å or more, to under 3.6 Å, are 1 O–O from 2.86 to 1.31 Å, 1 O–O from 3.13 to 1.38 Å, 1 Gd–O from 4.46 to 3.44 Å, 1 Gd–O from 5.00 to 3.49 Å, 1 Gd–O from 4.19 to 3.50 Å, 1 O–Ta from 5.11 to 3.30 Å and 2 more, which may include new bonds.", "The crystal's gap in r²SCAN is 4.59 eV, and the vacancy leaves 2.0 electrons in it, about 0.3 eV above the valence band, and 1.0 empty states in it, about 1.4 eV above the valence band.", "Many real oxides, nitrides and halides trap a hole on one or two anions beside a cation's vacancy, and a functional without exact exchange tends to spread it. So such a vacancy's empty levels may lie much deeper in the gap, and nothing here shows that it is a shallow acceptor.", "A learned potential (PET-OMat) gave DFT its first guess. It also pushed the atoms around this vacancy to look for other minima, and the lowest that it reached in that way led DFT to the form that counts. Such a search can miss a still lower one. Six further starting structures for DFT had a new bond or two between the vacancy's anions. Those gave no clearly lower form. Also relaxed: the same site from a starting structure with bonded anions, 0.74 eV higher (its largest move is O's 0.88 Å, its shortest new contact is O–O at 1.20 Å and its highest filled level lies about 0.6 eV above the valence band); the same site from a starting structure with bonded anions, 2.79 eV higher (its largest move is O's 1.60 Å and its shortest new contact is O–O at 1.41 Å); the same site from the undistorted crystal, 3.39 eV higher (its largest move is O's 0.35 Å); the same site from a starting structure with bonded anions, 3.42 eV higher; the same site from a starting structure with bonded anions, 3.49 eV higher; the same site from a starting structure with bonded anions, 4.44 eV higher; the same site from a starting structure with bonded anions, 5.15 eV higher."]}, "run_times": {"this_property": ["The learned potential PET-OMat, relaxations of a supercell with a vacancy (71 atoms, 1 defect position): 71 s on 16 vCPUs (AMD EPYC).", "r²SCAN relaxation in a fixed cell, 9 runs (9 k-points, spin-polarised): from 1.8 min (72 atoms, 6 steps) to 4.9 min (71 atoms, 16 steps) on 16 vCPUs (AMD EPYC), summing to 28 min.", "r²SCAN single point, 2 runs (12 atoms, spin-polarised): 43 s (144 k-points) and 53 s (54 k-points) on 4 vCPUs.", "r²SCAN single point, 4 runs (71 atoms, spin-polarised): from 52 s (9 k-points) to 2.1 min (24 k-points) on 16 vCPUs (AMD EPYC), summing to 5.2 min.", "Together these used 9.3 vCPU-hours.", "Its runs, timed or not, include those on the perfect crystal, but not any shared ones behind its element's energy."]}}